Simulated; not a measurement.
{"formula": "Fe5AlSi4", "space_group": "P4/mmm", "property": "optical response and colour of a metal", "method": {"name": "r²SCAN", "program": "dft", "known_error": "In our tests on 21 metals, its reflectance near 633 nm missed the measured one by 4 percentage points in the median, but by 19 to 28 in copper, TiN and AuAl₂, and in an earlier test by 38 in VN."}, "notes": ["The spectrum is that of independent particles, without local fields or spin–orbit coupling. The free electrons' damping isn't calculated, but taken as 0.1 eV. The transitions between bands are smeared by 0.1 eV, and their lifetimes, which would smooth peaks and dips, are left out.", "A reflectance is a flat surface's at normal incidence, and the colour is that of its mirror reflection in daylight. They and ε are means over polarisations. The film is free-standing and has that mean ε, and the sunlight is AM1.5G. The sphere is far smaller than the wavelength, and a value for a range is a mean over photon energy.", "The lowest plasmon is taken as the first energy at which ε₁ rises through zero with an ε₂ under 2, or under 5 if that zero is sharp. The strongest peak of energy loss can lie far higher. Over 8 eV ε₁ often grazes zero, so the plasmon can be many eV wide, and another zero could have counted. Its energy hasn't been tested against measurement.", "The remaining notes are on the crystal's structure and ground state.", "r²SCAN puts the magnetic metals Cr, Fe and Co too low in energy beside many of their compounds, so one that has been made can seem unstable, most of all where that element is among its competing phases."], "structure": {"cell": {"a": 2.743, "c": 13.763}, "sites": [["Fe", "1a", 0, 0, 0], ["Fe", "2g", 0, 0, 0.1958], ["Fe", "2g", 0, 0, 0.3905], ["Al", "1d", 0.5, 0.5, 0.5], ["Si", "2h", 0.5, 0.5, 0.0995], ["Si", "2h", 0.5, 0.5, 0.2997]], "relaxed_in": "r²SCAN", "starting_structure": "a calculated one from the Alexandria database"}, "values": {"unscreened_plasma_energy_of_free_electrons_eV": 4.09, "least_unscreened_plasma_energy_over_polarisations_eV": 3.33, "polarisation_of_plasmon_and_onset": "across c", "lowest_plasmon_eV": 23.95, "interband_onset_eV": null, "reflectance_percent": {"450 nm": 44, "550 nm": 48, "633 nm": 45, "650 nm": 44}, "permittivity_at_633_nm": {"ε1": 12, "ε2": 16}, "interband_ε2": {"0.5 eV": 12, "0.75 eV": 6.0, "1 eV": 5.5, "1.25 eV": 8.7, "1.5 eV": 13, "2 eV": 16, "3 eV": 15, "5 eV": 6.9}, "colour_CIELAB": {"L*": 74, "a*": -2, "b*": 2, "C*": 3}, "sunlight_absorbed_by_an_opaque_piece_percent": 54, "daylight_through_a_10_nm_film_percent": 24, "width_of_hyperbolic_range_eV": 0.0, "absorption_of_a_small_sphere_in_water_um2_per_um3": {"400 to 700 nm": 12, "700 to 1350 nm": 6.0}, "mean_interband_ε2_from_800_to_2500_nm": 8.1}, "ground_state": {"method": "r²SCAN", "program": "dft", "energy_above_hull_meV_per_atom": 18, "magnetic_order": "none"}, "notes_on_the_results": {"notes": ["The DFT code found the electrons' ground state again for the spectrum, with its own PAW datasets, at the structure that an earlier build had relaxed. The spectrum's ε₁ includes, at each photon energy, the part from the empty bands above those that are summed, and from the atoms' cores where their datasets allow that.", "The free electrons' plasma energy is 4.09 eV (4.4 across c and 3.3 along c). The plasmon is given for light polarised across c, where the crystal conducts best. That polarisation's ε₁ first rises through zero at 0.96 eV, but with an ε₂ of 6.8 that is too damped to count as a plasmon. The lowest zero that is sharp, or has little loss, is the plasmon at 23.95 eV.", "Up to 8 eV, the mean ε₂ of the transitions between bands has a local peak of 19 at 2.2 eV. For light polarised across c, the ε₂ of the transitions between bands is already over 1 at 0.3 eV, the lowest energy that is looked at, so no onset is given. A clear window, in which it stays under 1 just above the plasmon, is looked for only where the plasmon lies under 5 eV.", "Between 0.5 and 5 eV, a small sphere of it in water absorbs with its most prominent peak at 3.64 eV, where its cross-section for each volume is 44 μm² per μm³ and ε is −0.08 + 6.9i. The sphere's plasmon needs ε₁ near −3.5 and a small ε₂.", "From 3.22 eV to 3.31 eV, ε₁ is negative for one polarisation and positive for another, and that is the widest of several such stretches. But to count as hyperbolic it has to be larger in size than ε₂ in both, and no such range is 0.05 eV wide. Within that stretch it comes nearest at 3.29 eV, where ε is 0.57 + 14i across c and −0.49 + 13i along c."]}, "run_times": {"this_property": ["r²SCAN single point with independent-particle optics (10 atoms, 576 k-points, 61 empty bands, k·p interpolation between 288 of the k-points): 50 s on 16 vCPUs (Intel Xeon)."]}}